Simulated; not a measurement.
{"formula": "NaAuSe2", "space_group": "P2_1/c", "property": "spin–orbit splittings at the band edges", "method": {"name": "r²SCAN with spin–orbit coupling", "program": "dft", "known_error": "In our tests on 11 semiconductors with no atom heavier than tellurium, r²SCAN's split-off energies were typically 5% under the measured ones (in Carrier and Wei, arXiv:cond-mat/0403409), while its gaps are usually too narrow, and its spin splittings have had only one test against measurement (Sakano et al., arXiv:1205.3005)."}, "notes": ["The bands, and so the gap, were made self-consistent with spin–orbit coupling, with no atom moved.", "The crystal has an inversion, which with time reversal keeps every level twofold, so no band's spins are split.", "Coordinates of k are in the reciprocal axes of the conventional cell.", "The remaining notes are on the crystal's structure and ground state.", "The gap in r²SCAN is typically 20 to 30% too narrow, by our tests."], "caution": "The crystal's structure or ground state is in some doubt; see the notes after the results.", "structure": {"cell": {"a": 7.006, "b": 8.467, "c": 6.78, "beta": 104.84}, "sites": [["Na", "4e", 0.23, 0.1317, 0.012], ["Au", "4e", 0.2831, 0.6311, 0.9937], ["Se", "4e", 0.0855, 0.6695, 0.253], ["Se", "4e", 0.4811, 0.0765, 0.7138]], "relaxed_in": "r²SCAN", "starting_structure": "a measured one from the Crystallography Open Database"}, "values": {"r²SCAN_gap_without_the_coupling_eV": 1.13, "r²SCAN_gap_with_the_coupling_eV": 1.1, "valence_top_at": "Γ", "conduction_bottom_at": "near k = (0.08, 0, −0.48)", "valence_spin_splitting_meV": 0, "valence_spin_splitting_coefficient_α_eV_Å": 0, "conduction_spin_splitting_meV": 0, "conduction_spin_splitting_coefficient_α_eV_Å": 0}, "ground_state": {"method": "r²SCAN", "program": "dft", "energy_above_hull_meV_per_atom": 0, "magnetic_order": "none"}, "notes_on_the_results": {"notes": ["Without the coupling, neither edge is a threefold level that lies clear of the other bands, so no split-off energy is given.", "The remaining notes are on the crystal's structure and ground state.", "Learned potentials relaxed some other structures of this formula and put them higher, and DFT didn't calculate them, so one may still be lower."]}, "run_times": {"this_property": ["r²SCAN+SOC single point with band energies (16 atoms, 36 k-points, with a search for the band edges over many further k-points): 28 s on 16 vCPUs (AMD EPYC)."]}}